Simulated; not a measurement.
{"formula": "MnPt5", "space_group": "P-62m", "property": "plasma frequency and Fermi velocity", "method": {"name": "r²SCAN", "program": "The DFT code and BoltzTraP2 26.3.1", "known_error": "In our tests on 28 metals, its plasma frequencies missed the measured ones by 13% in the median and were mostly too high, most of all in the magnets Fe and FeSn, at 1.7 and 2.6 times the measured."}, "notes": ["The sums over the Fermi surface are at 300 K, without spin–orbit coupling, averaged over magnetic domains. The plasma frequency is Drude's, unscreened. All electrons are taken to have one mean free path λ, which isn't calculated. Correlations that make electrons heavier are left out.", "These are the figures of the magnetic order that is given, and can change much with that order.", "The remaining notes are on the crystal's structure and ground state.", "r²SCAN can give a metal moments that are too large, or that the real one lacks, and can choose the wrong order."], "caution": "Some of these results are doubtful; see the notes after them.", "values": {"plasma_frequency_eV": 3.89, "rms_fermi_velocity_1e5_m_per_s": 2.51, "resistivity_times_mean_free_path_1e-16_ohm_m2": 10.2, "lowest_plasma_frequency_eV": 3.35, "highest_plasma_frequency_eV": 4.13, "resistivity_times_mean_free_path_along_best_axis_1e-16_ohm_m2": 10.0, "resistivity_times_mean_free_path_along_worst_axis_1e-16_ohm_m2": 10.4}, "structure": {"cell": {"a": 4.799, "c": 4.578}, "sites": [["Mn", "1a", 0, 0, 0], ["Pt", "2c", "1/3", "2/3", 0], ["Pt", "3g", 0.337, 0, 0.5]], "relaxed_in": "r²SCAN", "starting_structure": "a calculated one from the Alexandria database"}, "ground_state": {"method": "r²SCAN", "program": "dft", "energy_above_hull_meV_per_atom": 101, "magnetic_order": "antiferromagnetic"}, "notes_on_the_results": {"notes": ["The plasma frequency is 4.13 eV in the ab plane and 3.35 along c, with a root mean square of 3.89. On their own k-mesh, these sums have 1.39 states per eV and atom at the Fermi level.", "The resistivity times λ is 10.0 × 10⁻¹⁶ Ω m² in the ab plane and 10.4 along c, with a harmonic mean of 10.2.", "A check of the slopes at some points suggests that the interpolation makes the plasma frequency about 3% too low.", "The remaining notes are on the crystal's structure and ground state.", "The crystal lies 101 meV per atom above another structure of this formula, one from Alexandria in space group Cmmm.", "In its magnetic order, a distortion strains the crystal by up to 0.3%, which is averaged out in the structure that is given."]}, "run_times": {"this_property": ["r²SCAN single point with band energies, 45 runs (12 atoms, 550 k-points, spin-polarised): from 35 s (bands at 80 k-points) to 2.1 min (bands at 397 k-points) on 16 vCPUs, summing to 61 min.", "BoltzTraP2, band interpolation and Boltzmann transport, 4 runs (12 atoms): from 8 s (26 bands, 80 irreducible k-points) to 25 s (26 bands, 1,260 irreducible k-points) on 4 vCPUs (AMD EPYC), summing to 60 s.", "BoltzTraP2, band interpolation and Boltzmann transport, 2 runs (12 atoms, 26 bands): 57 s (3,570 irreducible k-points) and 6.2 min (10,068 irreducible k-points) on 32 vCPUs (Intel Xeon).", "Together these used 20 vCPU-hours."]}}